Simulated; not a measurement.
{"series": "Co(acac)2* + H* → Co(acac)* + Hacac* (Hacac is acetylacetone (enol), C5H8O2) (acac is acetylacetonate, C5H7O2), on the clean faces of conductors", "what_changes": "the face", "about": "These values are gathered from the members' own records, and the series may have further members that aren't given here. A pair of members is compared in the methods that have both. The methods disagree on it if two put it in opposite orders, each by more than any stated margin, and it's otherwise too close to tell if one is within that margin. Signs are counted likewise. A percentage is null where the mean size is within the margin. Agreement between methods doesn't show that they're right.", "quantities": [{"quantity": "the reaction's energy, in eV", "methods_and_checks": ["Plane-wave PAW DFT. rev-vdW-DF2 made the structures and vibrations, from starts that learned potentials proposed, and r²SCAN+rVV10, optB88-vdW and RPBE are single points on those structures. optB88-vdW is close kin to rev-vdW-DF2, so their agreement shows little, and RPBE has no dispersion, so it binds large fragments too weakly. A star marks what is adsorbed. Each fragment is alone in its cell on a clean face, where a film that grows is crowded and rough. Energies are electronic, with no zero-point energy unless they say so. Against 9 binding energies of H, O and small molecules on Ru, Rh and Ir, derived from measurements, the mean absolute error was 0.33 eV (29% of the mean size) in rev-vdW-DF2, 0.49 (43%) in r²SCAN+rVV10, 0.33 (29%) in optB88-vdW and 0.29 (25%) in RPBE. In rev-vdW-DF2, all of them were too strong. RPBE's error is mostly that of NH₃ and two alkanes, which it binds too weakly or not at all. In rev-vdW-DF2, 7 differences between them of over 0.2 eV (0.61 on average) were 25% off, and 100% had the right sign. So rev-vdW-DF2 missed our pass mark (0.2 eV and 25%, with differences under 50% off and 85% right in sign). Trends between faces are barely tested. No measured case had a halogen, a precursor or a large ligand, or was on Mo or a compound. In all 26 whole reactions that were checked against tabulated enthalpies (of metal halides, carbonyls and RuO₄), all four methods put the way from the gaseous precursor to the film too far uphill, by a mean 1.6 to 1.9 eV a molecule (47% to 57% of the mean size). Their spread doesn't show this error, and how it's shared among the steps is unknown."], "members": [{"member": "Co(0001)", "note": "Co(acac)2* changes the cell's moment by -1.5 μB in rev-vdW-DF2, but by +0.7 in r²SCAN+rVV10, so their magnetic states may differ.", "rev-vdW-DF2": 0.85, "r²SCAN+rVV10": 0.94, "optB88-vdW": 0.96, "RPBE": 0.6}, {"member": "CoAl(110)", "note": "Co(acac)2* has a moment, but r²SCAN+rVV10 would make the whole slab a magnet. So that method ran without spin, and its energy includes rev-vdW-DF2's change with spin, of -0.01 eV. Co(acac)2* had the program's warning on its electronic state: unconfirmed state. Co(acac)* has a moment, but r²SCAN+rVV10 would make the whole slab a magnet. So that method ran without spin, and its energy includes rev-vdW-DF2's change with spin, of -0.55 eV. Co(acac)* had the program's warning on its electronic state: lower energy magnetic state.", "rev-vdW-DF2": 0.75, "optB88-vdW": 0.75, "RPBE": 0.32}, {"member": "CoSi(100)", "note": "Co(acac)* has a moment, but r²SCAN+rVV10 would make the whole slab a magnet. So that method ran without spin, and its energy includes rev-vdW-DF2's change with spin, of -0.03 eV.", "rev-vdW-DF2": -0.37, "r²SCAN+rVV10": -0.14, "optB88-vdW": -0.13, "RPBE": -0.26}, {"member": "CoSi₂(110)", "rev-vdW-DF2": -1.21, "r²SCAN+rVV10": -0.93, "optB88-vdW": -0.95, "RPBE": -1.01}, {"member": "CoSi₂(111)", "rev-vdW-DF2": -0.48, "r²SCAN+rVV10": -0.01, "optB88-vdW": -0.25, "RPBE": -0.75}]}, {"quantity": "the barrier, as the rise from the reactants to the highest of them, the top and the products, in eV"}]}